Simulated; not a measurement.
{"fragment": "HfCl3", "formula": "HfCl3", "face": "HfN(100)", "about": "Part of a network of reactions for the thermal atomic layer deposition of HfN on itself. The slab was cut from the crystal at rev-vdW-DF2's lattice (a = 4.529 Å), and is 6.9 Å thick, with its lowest 50% of atoms held and Hf and N outermost. In rev-vdW-DF2 it had the lowest surface energy of 6 endings with the film's own formula, of 6 low-index faces that aren't polar, each in its smallest cell. In rev-vdW-DF2's tests of this slab with Cl, CO and an adatom, a finer k-mesh than the energies' moved an energy of adsorption by up to 0.02 eV (1.1%), a wider cell (where the site was the same) by 0.01 eV (0.6%), and more held layers by 0.07 eV (3.0%), where the percentages are of those energies' mean size. Its low work function can bring the program's warning of density in the vacuum, but 7.5 Å more vacuum moved the energies of NH₃, NH₂ and Br by at most 0.001 eV (0.1% of their binding). Vibrations are taken on a rigid slab, so by the reduced mass the stretch of a bond to one of its N, other than H's, can be a quarter or more too low.", "method": "Plane-wave PAW DFT. rev-vdW-DF2 made the structures and vibrations, from starts that learned potentials proposed, and r²SCAN+rVV10, optB88-vdW and RPBE are single points on those structures. optB88-vdW is close kin to rev-vdW-DF2, so their agreement shows little, and RPBE has no dispersion, so it binds large fragments too weakly. A star marks what is adsorbed. Each fragment is alone in its cell on a clean face, where a film that grows is crowded and rough. Energies are electronic, with no zero-point energy unless they say so. The slab is Hf40N40, with its lowest 40 atoms held, in a cell of 1.03 nm² by 25 Å, with a dipole correction. Its k-mesh is 2×2 shifted for structures and 3×3 for energies, which are extrapolated from a Gaussian smearing of 0.2 eV. Each energy had a search for lower electronic states. rev-vdW-DF2's also tested for a magnet, and the other methods have spin only where it found one. Free molecules and solids were relaxed in rev-vdW-DF2 too, in cells and meshes of their own, and each method has one cutoff for them and the slab. Atoms count as bonded within 1.22 times the sum of their covalent radii plus 0.1 Å, and hollows of different stacking aren't told apart. Wavenumbers are with the slab held still, so by the reduced mass the stretch of a bond to one of its atoms is too low, by up to about half where that atom is much the lighter.", "search": "The learned potential PET-MAD relaxed 112 starts, which were made by docking it at random sites. It then tried 64 changes to the lowest. Another learned potential relaxed 144 more starts. DFT relaxed 2 of the proposed structures.", "known_errors": ["Against 9 binding energies of H, O and small molecules on Ru, Rh and Ir, derived from measurements, the mean absolute error was 0.33 eV (29% of the mean size) in rev-vdW-DF2, 0.49 (43%) in r²SCAN+rVV10, 0.33 (29%) in optB88-vdW and 0.29 (25%) in RPBE. In rev-vdW-DF2, all of them were too strong. RPBE's error is mostly that of NH₃ and two alkanes, which it binds too weakly or not at all. In rev-vdW-DF2, 7 differences between them of over 0.2 eV (0.61 on average) were 25% off, and 100% had the right sign. So rev-vdW-DF2 missed our pass mark (0.2 eV and 25%, with differences under 50% off and 85% right in sign). Trends between faces are barely tested. No measured case had a halogen, a precursor or a large ligand, or was on Mo or a compound.", "In all 26 whole reactions that were checked against tabulated enthalpies (of metal halides, carbonyls and RuO₄), all four methods put the way from the gaseous precursor to the film too far uphill, by a mean 1.6 to 1.9 eV a molecule (47% to 57% of the mean size). Their spread doesn't show this error, and how it's shared among the steps is unknown.", "A random 75 early fragments were searched again, about three times as hard and from another seed. In rev-vdW-DF2 that found a state over 0.1 eV lower (3% of a mean formation energy) in 6 of them, by at most 0.8 eV. The larger ones among them had had about 50 to 65 starts on PET-MAD, where later ones have 112."], "adsorption_energy_eV": {"reaction": "HfCl3(g) → HfCl3*", "unpaired_electrons_in_the_gas": 1, "rev-vdW-DF2": -4.05, "r²SCAN+rVV10": -4.57, "optB88-vdW": -4.18, "RPBE": -2.55, "range": "2.02 eV, 53% of their mean size (0.52 eV without RPBE)", "signs": "agree"}, "formation_energy_eV": {"reaction": "Hf(solid) + 3 HCl(g) → HfCl3* + 1.5 H2(g)", "rev-vdW-DF2": -6.61, "r²SCAN+rVV10": -7.38, "optB88-vdW": -6.97, "RPBE": -5.31, "range": "2.07 eV, 32% of their mean size (0.77 eV without RPBE)", "signs": "agree"}, "desorption": {"about": "Whole, by detailed balance with an ideal gas, assuming that every collision sticks with no barrier, on 15 sites a nm². It may react sooner. The adsorbate's atoms vibrate harmonically on a rigid slab, with imaginary modes and those under 50 cm⁻¹ raised to that, which understates the entropy of what is loosely bound.", "°C": [200, 300, 400], "rev-vdW-DF2_zero_point_change_on_adsorbing_eV": 0.03, "free_energy_of_adsorption_at_10_Pa_eV": {"rev-vdW-DF2": [-2.6, -2.31, -2.02], "r²SCAN+rVV10": [-3.11, -2.82, -2.53], "optB88-vdW": [-2.72, -2.43, -2.14], "RPBE": [-1.09, -0.8, -0.52]}, "log10_rate_constant_per_s": {"rev-vdW-DF2": [-24.0, -16.6, -11.5], "r²SCAN+rVV10": [-29.4, -21.1, -15.3], "optB88-vdW": [-25.3, -17.7, -12.5], "RPBE": [-8.0, -3.4, -0.3], "range": [21.4, 17.7, 15.0], "range_without_RPBE": [5.4, 4.5, 3.8]}}, "in_rev-vdW-DF2": {"bonded": "Hf to 4 Hf and 1 N; Cl to 1 Hf (×3)", "bonds_to_the_slab_Å": {"Hf1–N(s)": [2.1], "Hf1–Hf(s)": [3.13, 3.14, 3.14, 3.15], "Cl2–Hf(s)": [2.64], "Cl3–Hf(s)": [2.64], "Cl4–Hf(s)": [2.61]}, "own_bonds_Å": {"Hf1–Cl2": 2.48, "Hf1–Cl3": 2.48, "Hf1–Cl4": 2.55}, "bader_charge_e": -0.63, "bader_charges_e": {"Hf1": 1.51, "Cl2": -0.71, "Cl3": -0.71, "Cl4": -0.71}, "work_function_eV": {"clean": 2.87, "with_it": 3.52}, "d_band_centre_of_the_bonded_atoms_when_clean_eV": 1.44, "moment_of_the_cell_μB": 0.81, "largest_move_of_a_slab_atom_Å": 0.13, "wavenumbers_cm-1": "55 63 78 100 103 155 164 169 181 239 279 283", "poses_and_their_eV_above_it_on_the_structures_mesh": [["Hf to 4 Hf and 1 N; Cl to 1 Hf (×3)", 0.0], ["Hf to 4 Hf and 1 N; Cl to 1 Hf (×2)", 0.29]], "structure_Å": "Hf1 0.00 0.00 2.09; Cl2 -2.21 1.00 2.60; Cl3 2.13 -1.16 2.60; Cl4 1.12 2.24 2.59; Hf(s) -1.03 -2.05 -0.03; Hf(s) 1.04 2.09 -0.02; Hf(s) -2.06 1.06 -0.03; Hf(s) 2.08 -1.01 -0.03; N(s) 0.01 0.03 0.00"}, "run_times": ["a search for a fragment's poses with the learned potential PET-MAD (84 atoms): 426 s on 16 vCPUs (Intel Xeon).", "relaxations with a learned potential, and not DFT (84 atoms): 17 s on one shared H100.", "rev-vdW-DF2 relaxation of a slab, 3 runs (80 to 84 atoms): 41 to 276 s each on 16 vCPUs (AMD EPYC).", "rev-vdW-DF2 single point on a slab, with a search for lower electronic states, 3 runs (80 to 84 atoms): 50 to 1,181 s each on 16 vCPUs (AMD EPYC, Intel Xeon).", "r²SCAN+rVV10 single point on a slab, with a search for lower electronic states, 2 runs (80 to 84 atoms): 185 to 1,011 s each on 16 vCPUs (AMD EPYC).", "optB88-vdW single point on a slab, with a search for lower electronic states, 2 runs (80 to 84 atoms): 68 to 557 s each on 16 vCPUs (AMD EPYC).", "RPBE single point on a slab, with a search for lower electronic states, 2 runs (80 to 84 atoms): 60 to 363 s each on 16 vCPUs (AMD EPYC).", "rev-vdW-DF2 force constants of an adsorbate by finite differences in the DFT code (84 atoms): 1,134 s on 16 vCPUs (Intel Xeon)."]}